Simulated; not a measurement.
{"property": "binding energies and charge levels of a defect pair", "host": "bulk hexagonal BN", "formula": "BN", "space_group": "P6_3/mmc", "defect": "B on a site of N next to an interstitial H", "symbol": "B_N–H_i", "method": "The defects' values and the gaps are calculated by DFT, and not measured. The main ones are the hybrid HSE06's, with PBE0's and r²SCAN's beside them where those were obtained. The program is the DFT code, a plane-wave PAW code, at 420 eV, with one mean-value k-point in each supercell. In every functional the cell is held at the measured lattice, and the host's sites and the distances between them are r²SCAN's. At each charge r²SCAN relaxed many starts in the small cell (sites, bonds made or broken, spins and random moves), and the best of those in the main cell. HSE06 then relaxed the best few at the charges that might be stable, with further starts where a carrier might settle on one atom. PBE0, whose gap is wider, relaxed HSE06's lowest states again. Charged cells have Kumagai and Oba's correction (Phys. Rev. B 89, 195205), by our own code, with the static permittivity. Band edges are the perfect crystal's in the same functional, a hybrid's from a coarse mesh plus r²SCAN's change to a fine one, and they aren't shifted to the measured gap. As a check of the size, r²SCAN's lowest structures were relaxed again in the large cell. There is no spin–orbit coupling, dispersion term or vibrational energy. Each run's spin is collinear and fixed. Open shells with no net spin were tried only on dangling bonds in a covalent crystal, or where some moments had turned over by themselves. Holes on separate anions were mostly tried only with parallel spins, so their net spin is undecided.", "known_error": "Against 60 measured levels of pairs, most of them in Si and none a deep one in an oxide, this method's HSE06 missed by 0.09 eV on average and by at most 0.42, so close levels or spins may be in the wrong order, and 14 of the 60 came out metastable or at or beyond a band's edge. Against 18 measured binding energies HSE06 missed by 0.21 eV on average and by at most 0.74, nearly always binding too strongly. Other functionals' values weren't checked against measurements. Levels in wide-gap oxides and nitrides are probably less sure, since they move with the share of exact exchange. The large cell moved about 95% of r²SCAN's levels and bindings by 0.09 eV or less, though it tends to move a layered host's further. Searching 61 defects again, with three times the random moves, found a lower state in HSE06 for 5 of them, by 0.2 to 0.5 eV, and at 7 of 183 stable charges.", "definitions": "The two parts are nearest neighbours of their kinds of site, and an interstitial lies beside its partner or on an atom beside it. A binding energy is the separate parts' energy less the pair's, so it's positive where they attract. At a fixed charge the parts share it in the cheapest way that their counted states allow, which may leave a hole (h⁺) or an electron (e⁻) to the crystal. At a given Fermi level each has its own stable charge, and electrons come and go at that level. A neutral defect is the lowest of its neutral state and its charged ones with their carriers given to the crystal, at the band's edge or self-trapped. Each charge has the lowest sites, shape and spin that were found for it, so a level may join states on unlike sites. Levels are thermodynamic. Stable charges, structures and unlabelled values are HSE06's. A level at or just beyond an edge is of a localised state, and may lie inside the real gap, above all where HSE06's is too narrow. Another functional's values are for the same charges, from its own valence band, and may lie outside its own gap. They're left out where no such state was obtained in it, or its lowest isn't counted. A state isn't counted if a carrier has over 30% of its weight spread on the far half of the atoms, so shallow, hydrogen-like levels are missing, and such a donor or acceptor shows as charged across the gap. Nor is one in which the host breaks down at an extreme charge, by joining its anions with more holes than the parts bring or by further atoms leaving their sites, though most that have a milder charge's shape do count, as do most pairs with v_O at +2. Such states weren't searched in full. A state's energy is its cell's less the perfect cell's, with its electrons exchanged at the valence band's top and no reservoir for its atoms. Its nearest atoms are in Å from its middle. An atom's moment is the spin in its share of the cell, which can be a neighbour's dangling bond's. A small v is a vacancy.", "notes_with_values_in_HSE06_unless_they_name_another_method": ["Some of these results are doubtful; see the notes after them."], "band_gap_eV": {"HSE06": 5.55, "PBE0": 6.3, "r2SCAN": 4.79}, "binding_energies": {"at_fixed_charge": [{"reaction": "B_N(0) + H_i(+1) → B_N–H_i(+1)", "binding_eV": {"HSE06": 0.45, "PBE0": 0.43, "r2SCAN": 0.68, "r2SCAN_in_the_large_cell": 0.68}}, {"reaction": "B_N(-1) + H_i(+1) → B_N–H_i(0)", "binding_eV": {"HSE06": 2.89, "PBE0": 2.89, "r2SCAN": 2.99, "r2SCAN_in_the_large_cell": 3.04}}, {"reaction": "B_N(0) + H_i(-1) → B_N–H_i(-1)", "binding_eV": {"HSE06": 2.82, "PBE0": 2.81, "r2SCAN": 2.86, "r2SCAN_in_the_large_cell": 2.83}}], "by_fermi_level_in_HSE06": [{"fermi_level": "the valence band's top", "reaction": "B_N(+1) + H_i(+1) + e⁻ → B_N–H_i(+1)", "binding_eV": {"HSE06": -0.14}}, {"fermi_level": "mid-gap", "reaction": "B_N(0) + H_i(+1) + e⁻ → B_N–H_i(0)", "binding_eV": {"HSE06": 2.29}}, {"fermi_level": "the conduction band's bottom", "reaction": "B_N(-2) + H_i(-1) → B_N–H_i(-1) + 2 e⁻", "binding_eV": {"HSE06": -0.26}}], "between_neutral_defects_in_HSE06": {"binding_eV": {"HSE06": 3.13}, "with_their_carriers_in_the_crystal": []}}, "stable_charges_in_HSE06": [1, 0, -1], "charge_transition_levels": [{"transition": "(+1/0)", "above_valence_band_eV": {"HSE06": 0.93, "PBE0": 1.29, "r2SCAN": 0.43, "r2SCAN_in_the_large_cell": 0.43}, "below_conduction_band_in_HSE06_eV": 4.62}, {"transition": "(0/-1)", "above_valence_band_eV": {"HSE06": 2.79, "PBE0": 3.17, "r2SCAN": 2.31, "r2SCAN_in_the_large_cell": 2.34}, "below_conduction_band_in_HSE06_eV": 2.76}], "levels_at_or_just_beyond_an_edge_in_HSE06": [{"transition": "(-1/-3)", "above_valence_band_eV": {"HSE06": 5.78, "r2SCAN": 5.16}, "below_conduction_band_in_HSE06_eV": -0.23}], "parts_alone": {"B_N": {"stable_charges_in_HSE06": [1, 0, -1, -2], "charge_transition_levels": [{"transition": "(+1/0)", "above_valence_band_eV": {"HSE06": 0.59, "PBE0": 0.96, "r2SCAN": 0.28, "r2SCAN_in_the_large_cell": 0.26}, "below_conduction_band_in_HSE06_eV": 4.96}, {"transition": "(0/-1)", "above_valence_band_eV": {"HSE06": 3.37, "PBE0": 3.75, "r2SCAN": 2.74, "r2SCAN_in_the_large_cell": 2.78}, "below_conduction_band_in_HSE06_eV": 2.18}, {"transition": "(-1/-2)", "above_valence_band_eV": {"HSE06": 4.65, "PBE0": 5.03, "r2SCAN": 4.09, "r2SCAN_in_the_large_cell": 4.06}, "below_conduction_band_in_HSE06_eV": 0.9}]}, "H_i": {"stable_charges_in_HSE06": [1, -1], "charge_transition_levels": [{"transition": "(+1/-1)", "above_valence_band_eV": {"HSE06": 3.05, "PBE0": 3.42, "r2SCAN": 2.46, "r2SCAN_in_the_large_cell": 2.46}, "below_conduction_band_in_HSE06_eV": 2.5}], "levels_of_metastable_charges_between": [{"transition": "(+1/0)", "above_valence_band_eV": {"HSE06": 3.61, "PBE0": 4.0, "r2SCAN": 2.9, "r2SCAN_in_the_large_cell": 2.89}, "below_conduction_band_in_HSE06_eV": 1.94}, {"transition": "(0/-1)", "above_valence_band_eV": {"HSE06": 2.48, "PBE0": 2.85, "r2SCAN": 2.02, "r2SCAN_in_the_large_cell": 2.03}, "below_conduction_band_in_HSE06_eV": 3.07}]}}, "states": [{"method": "HSE06", "charge": 3, "stable_for_fermi_levels_eV": null, "net_spin_μB": 0, "structure": "One H lies between the sites, with 1 B at 1.17 Å. One B lies between the sites, with 3 N at 1.50 to 1.52 Å and 1 B at 1.78 Å. A 3-fold site of N is empty, 1.87 Å from the H and 2.23 Å from the B. Those two atoms are 2.92 Å apart.", "energy_eV": {"HSE06": 218.524}, "of_which_Kumagai_Oba_correction_eV": 2.93}, {"method": "HSE06", "charge": 2, "stable_for_fermi_levels_eV": null, "net_spin_μB": 1, "structure": "One H lies between the sites, with 1 B at 1.18 Å. One B lies between the sites, with 3 N at 1.46 to 1.58 Å and 1 B at 1.88 Å. Those two atoms are 2.66 Å apart. Of the host's other atoms, these have drawn together: B–N from 2.50 to 1.78 Å. Of the host's other atoms, these have drawn apart: B–B from 1.45 to 2.09 Å. Its largest moments, in μB, are 0.33 on B and 0.10 on N.", "energy_eV": {"HSE06": 218.551}, "of_which_Kumagai_Oba_correction_eV": 1.32}, {"method": "HSE06", "charge": 1, "stable_for_fermi_levels_eV": [0.0, 0.93], "net_spin_μB": 0, "structure": "One H lies between the sites, with 2 B at 1.27 to 1.29 Å. One B lies 0.54 Å from a 3-fold site of N, with 1 H at 1.27 Å and 3 B at 1.60 to 1.85 Å. Those two atoms are 1.27 Å apart.", "energy_eV": {"HSE06": 217.706}, "of_which_Kumagai_Oba_correction_eV": 0.359, "nearest_atoms": ["H -0.42 0.25 0.41", "B 0.42 -0.25 -0.41", "B -1.19 0.68 -0.53", "B 1.69 0.64 -0.81", "B 0.28 -1.79 -0.82"], "next_state_found": {"method": "HSE06", "higher_by_eV": {"HSE06": 0.54}, "net_spin_μB": 2, "structure": "One H lies between the sites, with 1 B at 1.22 Å. One B lies 0.59 Å from a 3-fold site of N, with 1 H at 1.22 Å and 3 B at 1.68 to 1.70 Å. Those two atoms are 1.22 Å apart. Its largest moments, in μB, are 0.80 on B, 0.20 on B, 0.19 on B, 0.18 on B and 0.10 on H."}}, {"method": "HSE06", "charge": 0, "stable_for_fermi_levels_eV": [0.93, 2.79], "net_spin_μB": 1, "structure": "One B lies 0.52 Å from a 3-fold site of N, with 1 H at 1.24 Å and 3 B at 1.59 to 1.69 Å. One H lies between the sites, with 2 B at 1.24 to 1.38 Å. Those two atoms are 1.24 Å apart. Its largest moments, in μB, are 0.41 on B and 0.23 on B.", "energy_eV": {"HSE06": 218.636}, "of_which_Kumagai_Oba_correction_eV": 0, "nearest_atoms": ["B -0.01 0.47 -0.40", "H 0.01 -0.47 0.40", "B -0.01 -1.18 -0.77", "B 1.37 1.17 -0.79", "B -1.39 1.17 -0.79"]}, {"method": "HSE06", "charge": -1, "stable_for_fermi_levels_eV": [2.79, 5.55], "net_spin_μB": 0, "structure": "One B lies 0.52 Å from a 3-fold site of N, with 1 H at 1.21 Å and 3 B at 1.57 to 1.59 Å. One H lies between the sites, with 2 B at 1.21 to 1.50 Å. Those two atoms are 1.21 Å apart.", "energy_eV": {"HSE06": 221.431}, "of_which_Kumagai_Oba_correction_eV": 0.335, "nearest_atoms": ["B 0.00 0.44 -0.42", "H 0.00 -0.44 0.42", "B 0.00 -1.06 -0.94", "B 1.34 1.18 -0.75", "B -1.34 1.18 -0.75"]}, {"method": "HSE06", "charge": -2, "stable_for_fermi_levels_eV": null, "net_spin_μB": 1, "structure": "One H lies between the sites, with 2 B at 1.30 to 1.34 Å. One B lies 0.64 Å from a 3-fold site of N, with 1 H at 1.30 Å and 3 B at 1.59 Å. Those two atoms are 1.30 Å apart. Its largest moments, in μB, are 0.13 on B, 0.12 on B, 0.12 on B and 0.11 on B.", "energy_eV": {"HSE06": 227.851}, "of_which_Kumagai_Oba_correction_eV": 1.333}, {"method": "HSE06", "charge": -3, "stable_for_fermi_levels_eV": null, "net_spin_μB": 0, "structure": "One H lies between the sites, with 1 B at 1.22 Å. One B lies between the sites, with 4 B at 1.60 to 1.83 Å. A 3-fold site of N is empty, 1.67 Å from the H and 1.00 Å from the B. Those two atoms are 2.67 Å apart.", "energy_eV": {"HSE06": 232.985}, "of_which_Kumagai_Oba_correction_eV": 2.898}], "search": {"charges_tried": [-3, -2, -1, 0, 1, 2, 3], "r2SCAN_relaxations_in_the_small_cell": 365, "r2SCAN_relaxations_in_the_main_cell": 37, "HSE06_relaxations": 15}, "host_crystal": {"lattice": "measured (Wyckoff, Crystal Structures, volume 1, 1963), with the atoms relaxed in r²SCAN", "primitive_cell_Å": ["2.5040 0.0000 0.0000", "-1.2520 2.1685 0.0000", "0.0000 0.0000 6.6610"], "atoms_Å": ["B 0.0000 1.4457 1.6652", "B 1.2520 0.7228 4.9958", "N 0.0000 1.4457 4.9958", "N 1.2520 0.7228 1.6652"], "static_permittivity_in_r2SCAN_xx_yy_zz": [6.2, 6.2, 3.1], "supercells": {"small": {"atoms": 96, "nearest_image_Å": 10}, "main": {"atoms": 168, "nearest_image_Å": 12.8, "matrix": [[-2, 3, -1], [-2, 3, 1], [5, 3, -1]], "k_point": [0.23, 0.27, 0.25]}, "large": {"atoms": 344, "nearest_image_Å": 15.9}}}, "notes_on_the_results": {"notes_with_values_in_HSE06_unless_they_name_another_method": ["B_N–H_i(-3) has a charge correction of 2.9 eV, so its energy is less sure.", "B_N(+1) has moved even the far atoms by 0.3 Å, so its energy may depend on the cell.", "B_N(+2) has a state in which atoms of the host have joined or left their sites to take the further holes, which isn't counted. It would lie under the less positive charges for a Fermi level below 0.08 eV.", "No state of H_i(-2) was found, as each relaxation that ended had changed it into other defects or distorted the whole cell."]}, "run_times": ["search of many r²SCAN relaxations, four at a time, in the small cell, 11 runs (96 to 97 atoms): 550 to 1,021 s each on 16 vCPUs (AMD EPYC).", "r²SCAN relaxation, in the main cell, 38 runs: 31 to 250 s each on 8 vCPUs (AMD EPYC, Intel Xeon).", "HSE06 band edges, in the primitive cell (4 atoms): 6 s on 32 vCPUs (AMD EPYC).", "r²SCAN band edges, in the primitive cell, 2 runs (4 atoms): 7 s each on 32 vCPUs (AMD EPYC).", "HSE06 relaxation, in the main cell, 16 runs: 6 to 14 s each on one H100.", "r²SCAN relaxation, in the large cell, 4 runs: 4 to 8 s each on one H100.", "PBE0 relaxation, in the main cell, 4 runs: 5 to 6 s each on one H100.", "PBE0 band edges, in the primitive cell (4 atoms): 7 s on 32 vCPUs (AMD EPYC)."]}